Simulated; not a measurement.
{"formula": "C4H16B2N2", "space_group": "P-1", "property": "relaxed structure and formation energy", "method": {"name": "r²SCAN+rVV10", "program": "dft", "known_error": "On molecular and organic crystals with hydrogen in our tests, none with a Hubbard U, it put 14 formation energies 0.1 eV per atom below their measured enthalpies, and made volumes 5% too small, on average. Its competing phases and elements may have used any of our builds. Put on one zero, their energies agreed within 0.13 meV per atom in nine of ten, but about one magnetic run in fifty ended in another state."}, "notes": ["The hull is built from a list of measured and predicted phases of these elements, in the same method. Most of those were relaxed by a learned potential and then loosely by DFT, which in a few left the potential's cell as it was.", "The formation energy leaves out zero-point energy, which matters with so much hydrogen.", "The cohesive energy is relative to free atoms, and not to free molecules.", "An organic compound can lie far above the hull and still keep, since its bonds change only over high barriers.", "A label such as C1 counts that element's sites, in the structure's order.", "The formation energy is relative to graphite, H₂ molecules, α-rhombohedral B and N₂ molecules.", "Our list of phases has no other structure of this formula, so none was compared.", "In a crystal of molecules, the gap in r²SCAN+rVV10 was typically 35 to 45% narrower than by G₀W₀ in our tests."], "values": {"formation_energy_eV_per_atom": -0.221, "energy_above_hull_meV_per_atom": 228, "cohesive_energy_eV_per_atom": 3.99, "band_gap_eV": 5.84, "gap_is_direct": false, "least_direct_gap_eV": 6.25, "density_g_per_cm3": 1.04, "volume_Å3_per_atom": 7.55, "magnetic_order": "none", "dimensions_of_bonding": 0, "is_polar": false, "nearest_neighbours_Å": {"C–H": 1.09, "H–B": 1.21, "C–N": 1.47}, "neighbours": {"C1 and C2": "3 H at 1.09 Å and 1 N at 1.47 Å", "H1 and H3": "1 B at 1.21 Å", "H2, H4, H5, H6, H7 and H8": "1 C at 1.09 Å", "B": "2 H at 1.21 Å (114° apart) and 2 N at 1.60 Å (N–B–N 94°)", "N": "2 C at 1.47 Å and 2 B at 1.60 Å"}, "lowest_mixture_of_other_formulas": [{"formula": "CH4", "space_group": "I-43m", "share_of_atoms": 0.833, "formation_energy_eV_per_atom": -0.258, "structure_is_from": "the Materials Project"}, {"formula": "BN", "space_group": "P6_3/mmc", "share_of_atoms": 0.167, "formation_energy_eV_per_atom": -1.409, "structure_is_from": "the Materials Project"}], "energy_above_that_mixture_meV_per_atom": 228}, "measured": ["Measured at 103 K: a = 5.833 Å, b = 6.029 Å, c = 6.240 Å, α = 80.37°, β = 81.53° and γ = 65.94° (Jaska et al., Journal of the American Chemical Society, 2003; COD 4114004). The relaxed volume is 7.9% smaller. In the measured cell, the relaxed fractional coordinates put every atom but H within 0.12 Å of its measured place, and every H within 0.34 Å. A measured place of H is often rough, above all where it was found with X-rays, which hardly see H and put it too near the atom that it is bonded to.", "Measured: volume 8.20 Å³/atom (103 K, diffraction)."], "structure": {"cell": {"a": 5.623, "b": 5.838, "c": 6.137, "alpha": 80.11, "beta": 81.91, "gamma": 66.43}, "sites": [["C", "2i", 0.1759, 0.1672, 0.1723], ["C", "2i", 0.2856, 0.6707, 0.7304], ["H", "2i", 0.1637, 0.7107, 0.316], ["H", "2i", 0.1425, 0.1387, 0.0095], ["H", "2i", 0.2261, 0.1517, 0.6002], ["H", "2i", 0.1776, 0.3552, 0.1622], ["H", "2i", 0.2905, 0.4804, 0.738], ["H", "2i", 0.3171, 0.6991, 0.894], ["H", "2i", 0.3635, 0.0276, 0.2214], ["H", "2i", 0.44, 0.6922, 0.6111], ["B", "2i", 0.0192, 0.1381, 0.5889], ["N", "2i", 0.0318, 0.8572, 0.662]], "relaxed_in": "r²SCAN+rVV10", "before_relaxation": {"source": "a measured one from the Crystallography Open Database", "space_group": "P-1", "cell": {"a": 5.833, "b": 6.029, "c": 6.24, "alpha": 80.37, "beta": 81.53, "gamma": 65.94}, "sites": [["C", "2i", 0.1831, 0.1655, 0.1884], ["C", "2i", 0.2662, 0.6737, 0.7286], ["H", "2i", 0.1315, 0.7468, 0.3292], ["H", "2i", 0.161, 0.1411, 0.0426], ["H", "2i", 0.1724, 0.1441, 0.6141], ["H", "2i", 0.1813, 0.3294, 0.1843], ["H", "2i", 0.2669, 0.51, 0.7344], ["H", "2i", 0.2876, 0.6999, 0.8739], ["H", "2i", 0.3446, 0.0425, 0.2349], ["H", "2i", 0.4047, 0.6882, 0.6254], ["B", "2i", 0.0135, 0.1309, 0.5938], ["N", "2i", 0.0238, 0.8593, 0.6562]]}}, "notes_on_the_results": {"notes": ["DFT reaches this structure both by itself and after a learned potential has taken the relaxation's first steps. No distortion of lower symmetry was looked for, except any that an order of spins or orbitals brings, so the crystal may be unstable against one.", "Its volume ends 8% smaller than in the measured structure from which it began. The calculation leaves out thermal and zero-point expansion.", "The strongest bonds, judged by their lengths, form separate C₄H₁₆B₂N₂ groups, and the shortest contact between those is H–H at 2.39 Å. Between atoms other than H it is C–C at 3.66 Å.", "No moments survive from a start with parallel spins.", "The band gap is indirect, from Γ to a point near k = (−0.19, 0.44, 0.45). The least direct gap lies at Γ. Here k is in the reciprocal axes of the conventional cell."]}, "run_times": {"relaxation_and_ground_state": ["The learned potential PET-MAD, first guess at the structure, which DFT may not use (24 atoms): 16 s on 4 vCPUs (Intel Xeon).", "r²SCAN+rVV10 single point, 2 runs (24 atoms, 48 k-points, spin-polarised): 6 to 8 s each on 16 vCPUs (AMD EPYC).", "r²SCAN+rVV10 relaxation, 4 runs (24 atoms): from 8 s (36 k-points, 6 steps) to 13 s (216 k-points, 2 steps) on 16 vCPUs, summing to 45 s.", "r²SCAN+rVV10 single point with band energies, 3 runs (24 atoms, 60 k-points): from 5 s (bands at 38 k-points) to 6 s (bands at 203 k-points) on 16 vCPUs, summing to 16 s.", "Together these used 21 vCPU-minutes."]}}